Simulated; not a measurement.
{"formula": "KAmW2O8", "space_group": "C2/m", "property": "orbital make-up of the electronic states", "method": {"name": "r²SCAN, with Löwdin's projections of the states", "program": "our DFT code", "known_error": "In our tests on 61 crystals, our DFT code and VASP agreed within 0.05 eV on a centre and 1 point on a share nine times in ten, but another choice of orbitals often changes a share by 10 to 60% of itself, and typically moves a centre by 0.1 eV, or by 0.3 for an early metal's d and 0.7 for a metal's p."}, "notes": ["Our DFT code projects the states on free atoms' orbitals, made orthogonal by Löwdin's method, and our own script averages over energy, so counts and shares are approximate.", "A shell's centre is the mean energy of the middle 80% of its filled states, over all its element's atoms, and its marks are the means around their 10% and 90% points. Its count includes its share of the bonds, so a formally empty shell has one too.", "What a shell has below the lowest energy that is counted, as in the 2s bands of N, O and F, is left out, so its count can be short.", "Energies are from the valence-band top, and states are counted down to −12 eV, or −17 for K 3p. A shell may have gaps between its marks, so its centre is a mean and needn't be a level. Weight in a distant band can pull a mark far out, and the centre too.", "In reality the 5f states of Am are much changed by spin–orbit coupling and by correlation, which are left out, so their figures are only a rough guide.", "The shares of the highest filled and the lowest empty state are means over any states that are degenerate with them. Those within 0.3 eV can differ, since a flatter band nearby can outweigh that state.", "The rest of the states lies in shells that aren't named, such as most elements' outer s, or in no orbital, as between the atoms. Most metals' empty p shells aren't projected on, so their neighbours' counts and shares take in part of that weight.", "The d shell of Am is wide enough to take in part of the neighbours' states, so its weight in the filled states can be too high.", "These states are calculated without spin–orbit coupling, which would split W 5d.", "The remaining notes are on the crystal's structure and ground state.", "Nearly all the compounds of Am from which the hull is built are copies of like elements' compounds, so a missing competing phase is likelier than usual.", "A partly filled 5f shell has several states in r²SCAN, and a calculation can end in one that is up to 0.1 eV per atom above the lowest, with another gap and another ranking of the magnetic orders. In our tests against measurement, r²SCAN bound trivalent americium too weakly, by about 0.8 eV for each Am atom, and tetravalent by 0.4. So it can make americium divalent where it really isn't.", "The ground state's moments on americium are the spins alone, without the orbital moments that spin–orbit coupling brings. In trivalent americium, the usual kind, the orbital moment cancels the spin, so americium may really have no moment.", "r²SCAN puts the filled 5f levels of americium too high and the empty ones too low, so the real gap may be much wider than r²SCAN's, as it was by 1.5 to 2 eV in our tests of three dioxides.", "With spin–orbit coupling a gap in r²SCAN is usually too narrow, so it needn't be nearer the real one than the gap without.", "r²SCAN can choose the wrong magnetic order, or give one to a crystal that really has none."], "structure": {"cell": {"a": 10.203, "b": 10.712, "c": 7.506, "beta": 125.8}, "sites": [["K", "4i", 0.1883, 0, 0.5259], ["Am", "4g", 0, 0.1935, 0], ["W", "4h", 0, 0.333, 0.5], ["W", "4i", 0.3025, 0, 0.0603], ["O", "4i", 0.0794, 0, 0.901], ["O", "4i", 0.4835, 0, 0.657], ["O", "8j", 0.0445, 0.2326, 0.3539], ["O", "8j", 0.1655, 0.3718, 0.0607], ["O", "8j", 0.2176, 0.3726, 0.7338]], "relaxed_in": "r²SCAN", "starting_structure": "a guess, made by putting other elements into another crystal's structure, with its cell estimated from like compounds, by learned potentials and a fit to DFT's volumes"}, "values": {"filled_shells": {"K 3p": {"electrons_per_atom": 6.0, "centre_eV": -12.79, "lower_mark_eV": -12.9, "upper_mark_eV": -12.7}, "Am 6d": {"electrons_per_atom": 1.0, "centre_eV": -4.74, "lower_mark_eV": -6.6, "upper_mark_eV": -2.6}, "Am 5f": {"electrons_per_atom": 6.2, "centre_eV": -0.44, "lower_mark_eV": -2.0, "upper_mark_eV": 0.0}, "W 5d": {"electrons_per_atom": 3.1, "centre_eV": -5.61, "lower_mark_eV": -6.8, "upper_mark_eV": -4.0}, "O 2p": {"electrons_per_atom": 4.8, "centre_eV": -3.89, "lower_mark_eV": -6.3, "upper_mark_eV": -2.2}}, "shares_within_0.3_eV_of_the_valence_band_top_percent": {"Am 5f": 92, "O 2p": 6, "W 5d": 1, "the rest": 1}, "shares_within_0.3_eV_of_the_conduction_band_bottom_percent": {"Am 5f": 86, "O 2p": 7, "W 5d": 4, "Am 6d": 1, "the rest": 2}, "shares_of_the_highest_filled_state_percent": {"Am 5f": 90, "O 2p": 8, "the rest": 1}, "shares_of_the_lowest_empty_state_percent": {"Am 5f": 86, "W 5d": 6, "O 2p": 5, "Am 6d": 1, "the rest": 2}}, "ground_state": {"method": "r²SCAN", "program": "our DFT code", "energy_above_hull_meV_per_atom": 0, "magnetic_order": "antiferromagnetic"}, "notes_on_the_results": {"notes": ["The highest energy at which K 3p holds most of the states is −12.66 eV, and the next band begins 5.50 eV above that."]}, "run_times": {"this_property": ["Our DFT code, r²SCAN single point with density of states (24 atoms, 5×5×5 k-mesh, 9×9×9 k-mesh for the density of states, spin-polarised): 8.0 min on 16 vCPUs (Intel Xeon)."]}}